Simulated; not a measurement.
{"what": "the O 1s and Ga 2p XPS lines at a defect", "defect": "a vacancy of Ga", "passivant": "2 H", "place": "2.6 Å into the amorphous InGaZnO₄ from interface 1, amorphous InGaZnO₄ under amorphous SiO₂", "stack": "amorphous SiO₂ on amorphous InGaZnO₄", "series": ["XPS lines: H at one Ga vacancy (at Ga14, a vacancy of Ga) in a stack of amorphous SiO₂ on amorphous InGaZnO₄, by the number of passivating atoms"], "model": "The clean cell has 245 atoms and is 11.0 × 11.0 Å in the plane. It repeats 14 Å of amorphous InGaZnO₄ and 12 Å of amorphous SiO₂, with no vacuum. The periodic stack has 14 Å of amorphous InGaZnO₄ and 12 Å of amorphous SiO₂, with two abrupt interfaces and no hydrogen. Both glasses were melted and quenched together, with walls to keep their cations from mixing, on the learned potential NEP89, and then annealed on the learned potential PET-MAD, while a restraint kept the layers from polarising along the normal. This one was chosen from 8 that r²SCAN relaxed, by their energies, gaps, built-in fields and odd coordinations. r²SCAN aged it by keeping whichever of 644 local disturbances lowered it, and relaxed its atoms and its period at a fixed area. The disorder of so small a cell leaves a built-in field of about 0.6 V/nm in the amorphous SiO₂, in r²SCAN. It is one model of many possible local structures.", "method": "XPS binding energies by ΔSCF in VASP 6.6.1, with plane waves to 420 eV and PAW potentials, in the screened hybrid HSE06, the meta-GGA r²SCAN and the GGA PBEsol, each self-consistent. A binding energy is the total energy with one core electron taken from one atom, less the ground state's, with the atoms held. The valence electrons relax about the hole. The hole is spherical and has no spin, and the other core electrons are frozen, so there are no multiplets, spin–orbit splittings, satellites or widths. The structures were relaxed beforehand in our DFT code's HSE06. The runs have the one k-point (¼, ¼, ¼). The electron leaves the cell, and the hole's periodic images are removed by this study's own solution of Komsa and Pasquarello's model, with the layers' calculated optical permittivities. That leaves a lone hole at its nearest interface, with the thick layer on each side going on for ever, and with any layer of under 8.5 Å between them as it is. No layer has free carriers. The defect has the lowest form that a search found near its site, from starts that were built by rule or proposed by learned potentials. It's named as it was built, and its bonds show what it became. Only a few of the added and near atoms have a hole. Most near ones were picked for a bond to an added atom or for the largest change of their potential in our DFT code, so they aren't typical. Each charge has the spin that a search for lower electronic states found in our DFT code, and keeps it with the hole. Of the charges that stayed at the defect, those given are up to three that HSE06 has lowest as the Fermi level crosses the upper half of the gap of amorphous InGaZnO₄, with the one at its top, and the neutral one of a bare O vacancy. None under −4 was tried, and those over +4 only for some impurities and added protons. The defect's own images are removed by that model too, with static permittivities, and its cell is lined up with the clean stack at the far atoms. The PAW files are Ga_d, H, In_d, O, Si_GW and Zn. VASP's warning from BRMIX comes once, as a charged cell's run starts from neutral atoms' densities, and is harmless there. Where mixing didn't settle, a run went on by direct minimisation, and any error from FEXCP is that first try's.", "known_errors": "Against measurements, this study's HSE06 values (r²SCAN's at metals) were off on average by 0.32 eV (28.4%) in 55 shifts of atoms at interfaces or defects (with the right sign in 50 of the 51 of 0.3 eV or more), 0.33 eV (12.1%) in 16 shifts between layers (with the right sign in 16 of the 16 of 0.3 eV or more) and 0.42 eV (42% of a typical shift of 1 eV) in 38 lines counted from another element's or from a metal's Fermi level. Our marks are 25% with nine right signs in ten for each of the first two groups, and 0.5 eV for the third. By those, the first misses. Without GeO₂'s values, whose miss led us to change Ge's PAW file, the first group was 0.29 eV (26.6%) off, and the first misses. 49 more measured values have no calculated one. A measured peak's assignment to a bonding is itself often inferred, and some were measured on another shell, as Ga's and Ge's 3d. Of the shifts in the first two groups, O's 12 were 0.50 eV (32.1%) off; Ga's 6 were 0.39 eV (55%) off, too small. As a test of the frozen core, HSE06's shifts between gas molecules were set against all-electron ΔSCF in PySCF: O 1s was, on average over 15 shifts, 0.02 eV (1%) off; Ga 2p was, on average over 2 shifts, 0.08 eV (5%) too large. In r²SCAN, a cell of twice the area moved six shifts in three clean stacks by up to 0.04 eV (4% of a shift of 1 eV), and a 4 × 4 mesh of k-points by up to 0.01. A shift between two layers includes this model's interface dipole. Its error can only be judged from the band offsets, which have the functional's own error too. In our DFT code's HSE06 its barrier for holes from amorphous InGaZnO₄ into amorphous SiO₂, as a mean over its interfaces, is 0.81 eV (51%) under one laboratory's measurement. Over this study's defects the size checks average 0.02, 0.03 and 0.07 eV at charges 0, ±1 and ±2 (about 9, 3 and 6% of the initial-state changes), though far-reaching forms have none. At ±3 and ±4, where few have one, the correction for the defect's images averages 0.4 eV (25%). No higher charge has one, so those are the least sure. ", "notes": ["With the defect in charge +1, O72 lies 1.4 Å from its own site in the clean stack; Ga5 lies 1.4 Å from its own site in the clean stack; 30 bonds beyond the defect's own atoms have formed or broken, so the changes include a rearrangement of the stack; the far atoms' levels scatter by up to 0.16 eV about the model of its charge (16% of a shift of 1 eV), so the correction and line-up that all its values share are less sure.", "With the defect in charge −1, Ga5 lies 1.4 Å from its own site in the clean stack; 31 bonds beyond the defect's own atoms have formed or broken, so the changes include a rearrangement of the stack.", "No value is given where the far atoms' levels don't move as a lone hole would move them, so that its images can't be removed. That is so in PBEsol for O72 in charge +1."], "conventions": "A shift is positive where the binding energy is higher, and counts from a layer's mean line in the clean stack: O 1s and Ga 2p from that of the amorphous InGaZnO₄. A mean line is that of the layer's regular inner atoms, with their mean initial state and the mean screening of up to three of them. A shift's initial-state part is that of the core's Kohn–Sham level in the ground state, and its final-state part is the rest, which comes from how the hole is screened. Each binding energy is calculated as a difference from the same line in a gas, and put on an absolute scale by the measured O 1s at 539.9 eV in H₂O (as given in Huang, J. Chem. Theory Comput., 20, 7990, 2024). A shift uses no measured value. The valence edge of amorphous InGaZnO₄ is its bulk's, at the layer's middle in the clean stack, in each functional's own bands, and a crystal's includes spin–orbit coupling. Its distance from this cell's last filled level is our DFT code's, with r²SCAN's for PBEsol. A measurement from the Fermi level is higher by that level's height over the edge. An IAO charge is an atom's charge in our DFT code's intrinsic atomic orbitals, in HSE06, without the hole. Atoms keep their numbers in the clean stack. A depth counts from the plane that divides two layers, which an interface's own atoms can lie on either side of. Interface 1 is amorphous InGaZnO₄ under amorphous SiO₂. Interface 2 is amorphous InGaZnO₄ over amorphous SiO₂. Added atoms follow the last. A change is an atom's binding energy with the defect, less its own in the clean stack. Places in Å count from the defect's centre, with z across the layers. In the model of the images the defect is three Gaussian charges of either sign, at that centre and 4 Å above and below it, which add up to its own and are fitted to the far atoms' levels.", "mean_lines_of_the_clean_stack": [{"line": "Ga 2p", "layer": "amorphous InGaZnO₄", "inner_atoms": 13, "of_which_a_hole_counts_in_the_mean": 3, "shift_eV": "the zero", "Ga 2p binding energy from the valence edge of amorphous InGaZnO₄, less that of gaseous GaCl₃ from the vacuum, eV": {"HSE06": -11.17, "r²SCAN": -10.38, "PBEsol": -10.08}, "standard_deviation_of_their_initial_state_shifts_in_PBEsol_eV": 0.16, "slope_of_the_layer's_initial_state_shifts_along_z_in_PBEsol_eV_per_nm": -0.1, "part of the line that is screening by the other layers, in the continuum model, eV": 0.05}, {"line": "O 1s", "layer": "amorphous InGaZnO₄", "inner_atoms": 48, "of_which_a_hole_counts_in_the_mean": 3, "shift_eV": "the zero", "O 1s binding energy from the valence edge of amorphous InGaZnO₄, eV": {"HSE06": 527.8, "r²SCAN": 528.65, "PBEsol": 529.04}, "standard_deviation_of_their_initial_state_shifts_in_PBEsol_eV": 0.29, "slope_of_the_layer's_initial_state_shifts_along_z_in_PBEsol_eV_per_nm": -0.1, "part of the line that is screening by the other layers, in the continuum model, eV": 0.04}, {"line": "O 1s", "layer": "amorphous SiO₂", "inner_atoms": 37, "of_which_a_hole_counts_in_the_mean": 3, "shift_eV": {"HSE06": 1.6, "r²SCAN": 1.64, "PBEsol": 1.53}, "O 1s binding energy from the valence edge of amorphous InGaZnO₄, eV": {"HSE06": 529.41, "r²SCAN": 530.29, "PBEsol": 530.57}, "standard_deviation_of_their_initial_state_shifts_in_PBEsol_eV": 0.22, "slope_of_the_layer's_initial_state_shifts_along_z_in_PBEsol_eV_per_nm": 0.53, "part of the line that is screening by the other layers, in the continuum model, eV": -0.09}], "the_same_atoms_in_the_clean_stack": [{"atom": "O123", "place": "1.3 Å into the amorphous InGaZnO₄ from interface 1", "bonds_angstrom": {"Ga14": 1.844, "In25": 2.12, "In30": 2.137}, "bond_angles_degrees": [96, 110, 135], "iao_charge": -0.85, "O 1s shift, eV": {"HSE06": -0.23, "r²SCAN": -0.23, "PBEsol": -0.26}, "parts_of_PBEsol's_shift_eV": {"initial_state": -0.44, "final_state": 0.18}}, {"atom": "O130", "place": "2.2 Å into the amorphous InGaZnO₄ from interface 1", "bonds_angstrom": {"Ga14": 1.831, "Zn56": 2.014, "In36": 2.277}, "bond_angles_degrees": [90, 110, 120], "iao_charge": -0.93, "O 1s shift, eV": {"HSE06": -0.1, "r²SCAN": -0.08, "PBEsol": -0.08}, "parts_of_PBEsol's_shift_eV": {"initial_state": -0.11, "final_state": 0.03}}, {"atom": "O72", "place": "3.9 Å into the amorphous InGaZnO₄ from interface 1", "bonds_angstrom": {"Ga5": 1.86, "Ga19": 1.864, "Ga14": 1.894}, "bond_angles_degrees": [112, 116, 133], "iao_charge": -0.77, "O 1s shift, eV": {"HSE06": 0.85, "r²SCAN": 0.84, "PBEsol": 0.79}, "parts_of_PBEsol's_shift_eV": {"initial_state": 0.39, "final_state": 0.4}}, {"atom": "Ga5", "place": "5.2 Å into the amorphous InGaZnO₄ from interface 1", "bonds_angstrom": {"O72": 1.86, "O224": 1.875, "O221": 1.88, "O203": 2.024, "O69": 2.125}, "iao_charge": 1.07, "Ga 2p shift, eV": {"HSE06": 0.01, "r²SCAN": 0.01, "PBEsol": 0.02}, "parts_of_PBEsol's_shift_eV": {"initial_state": 0.0, "final_state": 0.02}}], "with_the_defect": [{"charge": "+1", "net_spin_moment_mu_B": 0, "Fermi levels at which our DFT code's HSE06 has it lowest of the charges that stayed at the defect, in eV over the valence edge of amorphous InGaZnO₄ where that layer comes nearest, in a gap of 2.62 eV": [0.34, 1.38], "place": "2.1 Å into the amorphous InGaZnO₄ from interface 1", "new_bonds_angstrom": {"Ga5–O61": 1.89, "Ga12–O125": 1.96, "Ga16–O68": 2.12, "Ga18–O188": 1.89, "Ga19–O83": 1.86, "In23–O204": 2.3, "In37–O61": 2.39, "In37–O130": 2.16, "In37–O214": 2.18, "In38–O231": 2.24, "Zn45–O140": 2.16, "Zn48–O70": 2.06, "Zn48–O221": 2.01, "Zn49–O79": 1.98, "Zn49–O202": 1.96, "Zn51–O213": 2.09, "Zn52–O188": 2.13, "Zn54–O108": 2.02, "O69–O72": 1.45, "O123–H246": 0.97, "O130–H247": 0.97}, "broken_bonds_angstrom": {"Ga4–O79": 2.81, "Ga5–O69": 2.96, "Ga5–O221": 4.23, "Ga7–O68": 2.61, "Ga11–O176": 2.71, "Ga18–O83": 3.72, "In26–O79": 3.44, "In27–O231": 2.92, "In28–O196": 4.02, "In37–O188": 3.86, "Zn48–O125": 3.48, "Zn48–O214": 3.05, "Zn49–O100": 3.35, "Zn49–O178": 3.41, "Zn50–O220": 2.97, "Zn54–O61": 3.41}, "atoms_with_a_hole": [{"atom": "O123", "which": "bonded to the added H", "place": "0.9 Å into the amorphous InGaZnO₄ from interface 1", "bonds_angstrom": {"H246": 0.971, "In25": 2.086, "In30": 2.128}, "bond_angles_degrees": [105, 107, 109], "iao_charge": -0.79, "O 1s shift, eV": {"HSE06": 1.42, "r²SCAN": 1.4, "PBEsol": 1.22}, "parts_of_PBEsol's_shift_eV": {"initial_state": 0.35, "final_state": 0.87}, "change_eV": {"HSE06": 1.65, "r²SCAN": 1.63, "PBEsol": 1.47}, "parts_of_PBEsol's_change_eV": {"initial_state": 0.78, "final_state": 0.69}}, {"atom": "O130", "which": "bonded to the added H", "place": "2.1 Å into the amorphous InGaZnO₄ from interface 1", "bonds_angstrom": {"H247": 0.969, "Zn56": 2.121, "In37": 2.157, "In36": 2.264}, "iao_charge": -0.84, "O 1s shift, eV": {"HSE06": 1.72, "r²SCAN": 1.7, "PBEsol": 1.52}, "parts_of_PBEsol's_shift_eV": {"initial_state": 0.77, "final_state": 0.75}, "change_eV": {"HSE06": 1.81, "r²SCAN": 1.78, "PBEsol": 1.59}, "parts_of_PBEsol's_change_eV": {"initial_state": 0.88, "final_state": 0.71}}, {"atom": "O72", "which": "3.5 Å from the defect's centre", "place": "5.2 Å into the amorphous InGaZnO₄ from interface 1", "bonds_angstrom": {"O69": 1.447, "Ga5": 1.997, "Ga19": 2.151}, "bond_angles_degrees": [106, 118, 122], "iao_charge": -0.39, "O 1s shift, eV": {"HSE06": 2.9, "r²SCAN": 2.68}, "change_eV": {"HSE06": 2.04, "r²SCAN": 1.84}}, {"atom": "Ga5", "which": "2.6 Å from the defect's centre", "place": "4.6 Å into the amorphous InGaZnO₄ from interface 1", "bonds_angstrom": {"O224": 1.807, "O61": 1.89, "O203": 1.895, "O72": 1.997}, "iao_charge": 1.12, "Ga 2p shift, eV": {"HSE06": 0.97, "r²SCAN": 0.89, "PBEsol": 0.81}, "parts_of_PBEsol's_shift_eV": {"initial_state": 0.87, "final_state": -0.06}, "change_eV": {"HSE06": 0.96, "r²SCAN": 0.88, "PBEsol": 0.79}, "parts_of_PBEsol's_change_eV": {"initial_state": 0.87, "final_state": -0.08}}], "near_atoms_angstrom": {"H247": [1.01, 0.27, -0.09], "H246": [-0.99, -0.39, 0.58], "O123": [-0.62, -0.99, 1.24], "O61": [-1.21, 0.52, -1.13], "O130": [1.29, 1.19, -0.02], "O83": [1.59, -1.77, -0.58], "Ga5": [-0.7, -0.75, -2.43], "In25": [-0.05, -2.73, 0.23], "In37": [0.09, 2.52, -1.21], "Zn56": [0.63, 2.1, 1.78], "O203": [-1.11, -2.44, -1.68], "O243": [2.48, -0.32, 1.98], "Ga11": [-2.97, 1.05, -0.8], "O72": [1.08, -1.34, -3.1], "O214": [0.67, 1.6, -3.11], "Ga19": [2.84, -1.25, -1.86], "Zn53": [2.92, -1.93, 0.88], "In36": [3.43, 1.04, 0.71], "In30": [-2.18, -1.61, 2.55], "O176": [-3.42, -0.28, 1.52], "O202": [-2.24, -3.26, 0.66], "O85": [3.97, -0.81, -0.36]}, "PBEsol's initial-state changes of the near atoms' lines, with no hole, eV": {"O123 1s": 0.78, "O61 1s": 0.73, "O130 1s": 0.88, "O83 1s": 0.26, "Ga5 2p": 0.87, "In25 3d": 0.56, "In37 3d": 0.19, "Zn56 2p": 0.58, "O203 1s": 1.02, "O243 1s": -0.01, "Ga11 2p": 0.14, "O72 1s": 2.05, "O214 1s": 0.31, "Ga19 2p": 0.08, "Zn53 2p": 0.33, "In36 3d": 0.02, "In30 3d": 0.58, "O176 1s": -0.34, "O202 1s": 1.03, "O85 1s": -0.33}}, {"charge": "−1", "net_spin_moment_mu_B": 0, "Fermi levels at which our DFT code's HSE06 has it lowest of the charges that stayed at the defect, in eV over the valence edge of amorphous InGaZnO₄ where that layer comes nearest, in a gap of 2.62 eV": [1.39, 2.62], "place": "2.4 Å into the amorphous InGaZnO₄ from interface 1", "new_bonds_angstrom": {"Ga5–O61": 1.85, "Ga12–O125": 1.95, "Ga16–O68": 2.04, "Ga18–O188": 2.07, "In23–O204": 2.29, "In26–O234": 2.5, "In28–O212": 2.22, "In37–O130": 2.14, "In37–O214": 2.26, "In38–O231": 2.36, "Zn45–O140": 2.15, "Zn48–O70": 2.18, "Zn48–O221": 2.12, "Zn49–O79": 2.06, "Zn49–O202": 1.94, "Zn51–O213": 2.12, "Zn52–O188": 2.01, "Zn53–O223": 2.16, "Zn54–O108": 2.05, "O123–H246": 0.99, "O130–H247": 1.01}, "broken_bonds_angstrom": {"Ga4–O79": 2.65, "Ga5–O69": 3.3, "Ga5–O221": 4.21, "Ga7–O68": 2.56, "Ga9–O121": 2.41, "Ga11–O176": 2.83, "In22–O220": 3.02, "In26–O79": 2.86, "In28–O223": 2.94, "In37–O188": 3.13, "Zn48–O125": 3.35, "Zn48–O214": 2.31, "Zn49–O100": 3.33, "Zn49–O178": 3.58, "Zn54–O61": 3.43}, "atoms_with_a_hole": [{"atom": "O123", "which": "bonded to the added H", "place": "1.0 Å into the amorphous InGaZnO₄ from interface 1", "bonds_angstrom": {"H246": 0.993, "In25": 2.077, "In30": 2.14}, "bond_angles_degrees": [104, 107, 110], "iao_charge": -0.8, "O 1s shift, eV": {"HSE06": 0.44, "r²SCAN": 0.44, "PBEsol": 0.32}, "parts_of_PBEsol's_shift_eV": {"initial_state": -0.42, "final_state": 0.74}, "change_eV": {"HSE06": 0.67, "r²SCAN": 0.67, "PBEsol": 0.57}, "parts_of_PBEsol's_change_eV": {"initial_state": 0.02, "final_state": 0.55}}, {"atom": "O130", "which": "bonded to the added H", "place": "2.3 Å into the amorphous InGaZnO₄ from interface 1", "bonds_angstrom": {"H247": 1.013, "Zn56": 2.086, "In37": 2.137, "In36": 2.206}, "iao_charge": -0.85, "O 1s shift, eV": {"HSE06": 0.68, "r²SCAN": 0.69, "PBEsol": 0.62}, "parts_of_PBEsol's_shift_eV": {"initial_state": 0.06, "final_state": 0.56}, "change_eV": {"HSE06": 0.78, "r²SCAN": 0.78, "PBEsol": 0.69}, "parts_of_PBEsol's_change_eV": {"initial_state": 0.16, "final_state": 0.53}}, {"atom": "O72", "which": "1.9 Å from the defect's centre", "place": "3.9 Å into the amorphous InGaZnO₄ from interface 1", "bonds_angstrom": {"Ga5": 1.813, "Ga19": 1.822}, "bond_angles_degrees": [151], "iao_charge": -0.81, "O 1s shift, eV": {"HSE06": -0.44, "r²SCAN": -0.4, "PBEsol": -0.36}, "parts_of_PBEsol's_shift_eV": {"initial_state": -0.74, "final_state": 0.38}, "change_eV": {"HSE06": -1.29, "r²SCAN": -1.23, "PBEsol": -1.16}, "parts_of_PBEsol's_change_eV": {"initial_state": -1.13, "final_state": -0.03}}, {"atom": "Ga5", "which": "2.2 Å from the defect's centre", "place": "4.4 Å into the amorphous InGaZnO₄ from interface 1", "bonds_angstrom": {"O72": 1.813, "O224": 1.849, "O61": 1.853, "O203": 1.894}, "iao_charge": 1.1, "Ga 2p shift, eV": {"HSE06": -0.26, "r²SCAN": -0.25, "PBEsol": -0.19}, "parts_of_PBEsol's_shift_eV": {"initial_state": -0.28, "final_state": 0.09}, "change_eV": {"HSE06": -0.27, "r²SCAN": -0.26, "PBEsol": -0.21}, "parts_of_PBEsol's_change_eV": {"initial_state": -0.27, "final_state": 0.06}}], "near_atoms_angstrom": {"H247": [1.06, 0.48, -0.49], "H246": [-1.01, -0.56, 0.71], "O61": [-1.46, 0.25, -0.66], "O130": [1.25, 1.31, 0.06], "O72": [1.06, -0.71, -1.47], "O123": [-0.66, -1.14, 1.44], "Ga5": [-0.68, -0.83, -1.96], "Zn56": [0.45, 1.85, 1.91], "In25": [0.03, -2.89, 0.55], "O203": [-1.02, -2.61, -1.39], "O243": [2.26, -0.47, 2.19], "In37": [0.43, 3.01, -0.94], "Ga11": [-3.07, 1.02, -0.48], "Ga19": [2.82, -1.11, -1.72], "In36": [3.25, 0.95, 0.93], "O85": [3.71, -0.84, -0.13], "O214": [1.16, 2.28, -2.94], "In30": [-2.27, -1.79, 2.7], "O176": [-3.69, -0.55, 1.78], "O202": [-2.23, -3.45, 0.9], "O208": [3.53, 0.42, -2.53]}, "PBEsol's initial-state changes of the near atoms' lines, with no hole, eV": {"O61 1s": -0.59, "O130 1s": 0.16, "O72 1s": -1.13, "O123 1s": 0.02, "Ga5 2p": -0.27, "Zn56 2p": 0.04, "In25 3d": -0.07, "O203 1s": 0.35, "O243 1s": -0.5, "In37 3d": -0.11, "Ga11 2p": -0.61, "Ga19 2p": -0.5, "In36 3d": -0.44, "O85 1s": -0.82, "O214 1s": -0.14, "In30 3d": -0.36, "O176 1s": -1.0, "O202 1s": 0.17, "O208 1s": -0.24}}], "agreement_of_the_functionals_on_the_changes": {"margin": 0.1, "all methods": {"on_each_atom's_sign": {"agree": 8, "disagree": 0}, "on_each_pair's_order": {"agree": 26, "disagree": 0, "too_close_to_tell": 2}}, "r²SCAN against HSE06": {"on_each_atom's_sign": {"agree": 8, "disagree": 0}, "on_each_pair's_order": {"agree": 26, "disagree": 0, "too_close_to_tell": 2}, "mean_difference": -0.0325, "mean_absolute_difference_as_percent_of_the_mean_size": 4.2, "mean_absolute_difference_in_changes_between_atoms_as_percent_of_their_mean_size": 6.5}, "PBEsol against HSE06": {"on_each_atom's_sign": {"agree": 7, "disagree": 0}, "on_each_pair's_order": {"agree": 20, "disagree": 0, "too_close_to_tell": 1}, "mean_difference": -0.0814, "mean_absolute_difference_as_percent_of_the_mean_size": 12.8, "mean_absolute_difference_in_changes_between_atoms_as_percent_of_their_mean_size": 12.0}}, "median minutes for one hole on 32 CPUs, with each functional starting from the last one's orbitals": {"PBEsol": 7.0, "r²SCAN": 6.3, "HSE06": 63.5}, "run_times": ["single points of the ground state in VASP, in PBEsol, then r²SCAN, then HSE06, 3 runs (245 to 246 atoms): 4,713 to 5,906 s each on 32 vCPUs (AMD EPYC, Intel Xeon).", "single points with a core hole in VASP, in PBEsol, then r²SCAN, then HSE06, 20 runs (245 to 246 atoms): 3,311 to 8,975 s each on 32 vCPUs (AMD EPYC, Intel Xeon)."]}